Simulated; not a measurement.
{"formula": "SrPt2P", "space_group": "P6_222", "property": "plasma frequency and Fermi velocity", "method": {"name": "r²SCAN", "program": "The DFT code and BoltzTraP2 26.3.1", "known_error": "In our tests on 28 metals, its plasma frequencies missed the measured ones by 13% in the median and were mostly too high, most of all in the magnets Fe and FeSn, at 1.7 and 2.6 times the measured."}, "notes": ["BoltzTraP2 interpolated the bands from 80 irreducible k-points. The sums over the Fermi surface are at 300 K, without spin–orbit coupling. The plasma frequency is Drude's, unscreened. All electrons are taken to have one mean free path λ, which isn't calculated. Correlations that make electrons heavier are left out."], "values": {"plasma_frequency_eV": 2.58, "rms_fermi_velocity_1e5_m_per_s": 3.46, "resistivity_times_mean_free_path_1e-16_ohm_m2": 27.8, "lowest_plasma_frequency_eV": 2.46, "highest_plasma_frequency_eV": 2.79, "resistivity_times_mean_free_path_along_best_axis_1e-16_ohm_m2": 25.6, "resistivity_times_mean_free_path_along_worst_axis_1e-16_ohm_m2": 28.9}, "structure": {"cell": {"a": 6.071, "c": 7.462}, "sites": [["Sr", "3c", 0.5, 0, 0], ["Pt", "6i", 0.1341, 0.2682, 0], ["P", "3d", 0.5, 0, 0.5]], "relaxed_in": "r²SCAN", "starting_structure": "a calculated one, made by putting other elements into a structure from the Materials Project or the Crystallography Open Database and relaxing it with the learned potential PET-OMat"}, "ground_state": {"method": "r²SCAN", "program": "dft", "energy_above_hull_meV_per_atom": 4, "magnetic_order": "none"}, "notes_on_the_results": {"notes": ["The plasma frequency is 2.46 eV in the ab plane and 2.79 along c, with a root mean square of 2.58. On their own k-mesh, these sums have 0.42 states per eV and atom at the Fermi level.", "The resistivity times λ is 28.9 × 10⁻¹⁶ Ω m² in the ab plane and 25.6 along c, with a harmonic mean of 27.8."]}, "run_times": {"this_property": ["r²SCAN single point with band energies (12 atoms, 294 k-points, bands at 40 k-points): 30 s on 4 vCPUs (AMD EPYC).", "r²SCAN single point with band energies, 2 runs (12 atoms, 294 k-points): 13 s (bands at 80 k-points) and 41 s (bands at 320 k-points) on 16 vCPUs (AMD EPYC).", "BoltzTraP2, band interpolation and Boltzmann transport, 2 runs (12 atoms, 4 bands): 2 s (40 irreducible k-points) and 3 s (80 irreducible k-points) on 4 vCPUs (AMD EPYC).", "Together these used 17 vCPU-minutes."]}}